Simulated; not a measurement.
{"formula": "NaMnMoF6", "space_group": "P-31c", "property": "orbital make-up of the electronic states", "method": {"name": "r²SCAN+U (U = 1.7 eV on Mn and 2.7 eV on Mo), with Löwdin's projections of the states", "program": "our DFT code", "known_error": "In our tests on eleven compounds of Cr to Ni, VASP's U, which acts on other orbitals than our DFT code's, gave the d states 1 to 9 points more of the valence edge, in one made the lowest empty state another band's, and moved the d states' centre up by up to 0.4 eV and the anion's p down by up to 0.6 in the five where those were compared, while another choice of orbitals often changes a share by 10 to 60% of itself."}, "notes": ["Our DFT code projects the states on free atoms' orbitals, made orthogonal by Löwdin's method, and our own script averages over energy, so counts and shares are approximate.", "A shell's centre is the mean energy of the middle 80% of its filled states, over all its element's atoms, and its marks are the means around their 10% and 90% points. Its count includes its share of the bonds, so a formally empty shell has one too.", "What a shell has below the lowest energy that is counted, as in the 2s bands of N, O and F, is left out, so its count can be short.", "Energies are from the valence-band top, and states are counted down to −12 eV. A shell may have gaps between its marks, so its centre is a mean and needn't be a level. Weight in a distant band can pull a mark far out, and the centre too.", "The U lowers the filled states of the shell that it acts on and raises the empty ones, so these figures depend on its size.", "The shares of the highest filled and the lowest empty state are means over any states that are degenerate with them. Those within 0.3 eV can differ, since a flatter band nearby can outweigh that state.", "The remaining notes are on the crystal's structure and ground state.", "The gap in r²SCAN+U may be too narrow, but a U on Mo or W can also open a gap in a crystal that is really a metal.", "r²SCAN+U can choose the wrong magnetic order, or give one to a crystal that really has none."], "caution": "Some of these results are doubtful; see the notes after them.", "structure": {"cell": {"a": 5.604, "c": 9.162}, "sites": [["Na", "2b", 0, 0, 0], ["Mn", "2c", "1/3", "2/3", 0.25], ["Mo", "2d", "2/3", "1/3", 0.25], ["F", "12i", 0.0078, 0.355, 0.6356]], "relaxed_in": "r²SCAN+U (U = 1.7 eV on Mn and 2.7 eV on Mo)", "starting_structure": "a calculated one from the Alexandria database"}, "values": {"filled_shells": {"Mn 3d": {"electrons_per_atom": 5.1, "centre_eV": -1.95, "lower_mark_eV": -5.2, "upper_mark_eV": -0.4}, "Mo 4d": {"electrons_per_atom": 3.8, "centre_eV": -2.51, "lower_mark_eV": -6.0, "upper_mark_eV": -0.1}, "F 2p": {"electrons_per_atom": 5.7, "centre_eV": -4.43, "lower_mark_eV": -5.7, "upper_mark_eV": -3.0}}, "shares_within_0.3_eV_of_the_valence_band_top_percent": {"Mo 4d": 41, "F 2p": 32, "Mn 3d": 25, "the rest": 2}, "shares_within_0.3_eV_of_the_conduction_band_bottom_percent": {"F 2p": 3, "Mo 4d": 1, "the rest": 96}, "shares_of_the_highest_filled_state_percent": {"Mo 4d": 37, "F 2p": 34, "Mn 3d": 27, "the rest": 2}, "shares_of_the_lowest_empty_state_percent": {"F 2p": 2, "Mo 4d": 1, "the rest": 97}, "other_spins_edge_below_the_valence_band_top_eV": 3.09, "other_spins_edge_above_the_conduction_band_bottom_eV": 0.53, "top_and_bottom_have_opposite_spins": false}, "ground_state": {"method": "r²SCAN+U", "program": "our DFT code", "energy_above_hull_meV_per_atom": 19, "magnetic_order": "ferromagnetic", "kind_of_order_is_decided_in_this_method": false}, "notes_on_the_results": {"notes": ["The rest of the states lies in shells that aren't named, such as most elements' outer s, or in no orbital, as between the atoms. At the conduction-band bottom it is so large that the named shells are a poor description. Most metals' empty p shells aren't projected on, so their neighbours' counts and shares take in part of that weight.", "The remaining notes are on the crystal's structure and ground state.", "The magnetic order is undecided, since the lowest states are too close to rank with confidence.", "The gap depends on the order: in r²SCAN+U and on the same k-points, another state, with opposed spins and no net moment, has a gap that is 0.29 eV wider."]}, "run_times": {"this_property": ["Our DFT code, r²SCAN+U single point with density of states (18 atoms, 75 k-points, 864-point k-mesh for the density of states, spin-polarised): 19 s on 16 vCPUs (AMD EPYC)."]}}